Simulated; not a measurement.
{"formula": "VCrRhPt", "space_group": "I-4m2", "property": "orbital make-up of the electronic states", "method": {"name": "r²SCAN, with Löwdin's projections of the states", "program": "our DFT code", "known_error": "In our tests on 61 crystals, our DFT code and VASP agreed within 0.05 eV on a centre and 1 point on a share nine times in ten, but another choice of orbitals often changes a share by 10 to 60% of itself, and typically moves a centre by 0.1 eV, or by 0.3 for an early metal's d and 0.7 for a metal's p."}, "notes": ["Our DFT code projects the states on free atoms' orbitals, made orthogonal by Löwdin's method, and our own script averages over energy, so counts and shares are approximate.", "A shell's centre is the mean energy of the middle 80% of its filled states, over all its element's atoms, and its marks are the means around their 10% and 90% points. Its count includes its share of the bonds, so a formally empty shell has one too.", "Energies are from the Fermi level, and states are counted down to −12 eV, or −17 for V 3d and Cr 3d. A shell may have gaps between its marks, so its centre is a mean and needn't be a level. Weight in a distant band can pull a mark far out, and the centre too.", "Densities of states are of both spins, and are converged to about 5%, except beside narrow peaks and in dips. Those at the Fermi level are averaged over about 0.1 eV, so beside a steep edge they take in its tail.", "The rest of the states lies in shells that aren't named, such as most elements' outer s, or in no orbital, as between the atoms. Most metals' empty p shells aren't projected on, so their neighbours' counts and shares take in part of that weight.", "These states are calculated without spin–orbit coupling, which would split Pt 5d.", "The remaining notes are on the crystal's structure and ground state.", "r²SCAN puts the magnetic metals Cr, Fe and Co too low in energy beside many of their compounds, so one that has been made can seem unstable, most of all where that element is among its competing phases.", "r²SCAN can give a metal moments that are too large, or that the real one lacks, and can choose the wrong order."], "structure": {"cell": {"a": 3.856, "c": 7.487}, "sites": [["V", "2a", 0, 0, 0], ["Cr", "2b", 0, 0, 0.5], ["Rh", "2c", 0, 0.5, 0.25], ["Pt", "2d", 0, 0.5, 0.75]], "relaxed_in": "r²SCAN", "starting_structure": "a calculated one from the Alexandria database"}, "values": {"filled_shells": {"V 3d": {"electrons_per_atom": 3.8, "centre_eV": -1.91, "lower_mark_eV": -5.0, "upper_mark_eV": -0.3}, "Cr 3d": {"electrons_per_atom": 5.0, "centre_eV": -1.98, "lower_mark_eV": -4.8, "upper_mark_eV": -0.4}, "Rh 4d": {"electrons_per_atom": 8.3, "centre_eV": -2.92, "lower_mark_eV": -5.3, "upper_mark_eV": -1.0}, "Pt 5d": {"electrons_per_atom": 8.8, "centre_eV": -4.14, "lower_mark_eV": -5.5, "upper_mark_eV": -1.6}}, "states_at_the_fermi_level_per_eV_per_atom": 0.77, "mean_states_per_eV_per_atom_in_ranges_from_the_fermi_level": {"−1.5 to 0 eV": 1.18, "−0.3 to 0 eV": 0.96, "0 to 0.3 eV": 0.66, "0 to 1.5 eV": 0.66}, "shares_at_the_fermi_level_percent": {"Cr 3d": 32, "V 3d": 30, "Rh 4d": 15, "Pt 5d": 9, "the rest": 15}, "states_at_the_fermi_level_per_eV_per_atom_of_its_element": {"V 3d": 0.91, "Cr 3d": 0.98, "Rh 4d": 0.47, "Pt 5d": 0.26}}, "ground_state": {"method": "r²SCAN", "program": "our DFT code", "energy_above_hull_meV_per_atom": 37, "magnetic_order": "antiferromagnetic"}, "notes_on_the_results": {"notes": ["Within 1.5 eV of the Fermi level the density of states, per eV and atom and averaged over about 0.1 eV, is highest (1.55) at −0.95 eV. Within 1.5 eV of the Fermi level it is lowest (0.29) at +1.40 eV."]}, "run_times": {"this_property": ["Our DFT code, r²SCAN single point with density of states (8 atoms, 405 k-points, 2,601-point k-mesh for the density of states, spin-polarised): 54 s on 16 vCPUs (AMD EPYC)."]}}